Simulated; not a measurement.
{"formula": "La2Cu3Ga4Sn", "space_group": "P-4m2", "property": "plasma frequency and Fermi velocity", "method": {"name": "r²SCAN", "program": "The DFT code and BoltzTraP2 26.3.1", "known_error": "In our tests on 28 metals, its plasma frequencies missed the measured ones by 13% in the median and were mostly too high, most of all in the magnets Fe and FeSn, at 1.7 and 2.6 times the measured."}, "notes": ["BoltzTraP2 interpolated the bands from 115 irreducible k-points. The sums over the Fermi surface are at 300 K, without spin–orbit coupling. The plasma frequency is Drude's, unscreened. All electrons are taken to have one mean free path λ, which isn't calculated. Correlations that make electrons heavier are left out."], "structure": {"cell": {"a": 4.283, "c": 10.595}, "sites": [["La", "2g", 0, 0.5, 0.2647], ["Cu", "1a", 0, 0, 0], ["Cu", "2g", 0, 0.5, 0.6197], ["Ga", "1c", 0.5, 0.5, 0.5], ["Ga", "1d", 0, 0, 0.5], ["Ga", "2g", 0, 0.5, 0.8459], ["Sn", "1b", 0.5, 0.5, 0]], "relaxed_in": "r²SCAN", "starting_structure": "a calculated one from the Alexandria database"}, "values": {"plasma_frequency_eV": 4.5, "rms_fermi_velocity_1e5_m_per_s": 6.49, "resistivity_times_mean_free_path_1e-16_ohm_m2": 16.8, "lowest_plasma_frequency_eV": 3.08, "highest_plasma_frequency_eV": 5.06, "resistivity_times_mean_free_path_along_best_axis_1e-16_ohm_m2": 13.7, "resistivity_times_mean_free_path_along_worst_axis_1e-16_ohm_m2": 30.9}, "ground_state": {"method": "r²SCAN", "program": "dft", "energy_above_hull_meV_per_atom": 41, "magnetic_order": "none"}, "notes_on_the_results": {"notes": ["The plasma frequency is 5.06 eV in the ab plane and 3.08 along c, with a root mean square of 4.50. On their own k-mesh, these sums have 0.36 states per eV and atom at the Fermi level.", "The resistivity times λ is 13.7 × 10⁻¹⁶ Ω m² in the ab plane and 30.9 along c, with a harmonic mean of 16.8."]}, "run_times": {"this_property": ["r²SCAN single point with band energies (10 atoms, 256 k-points, bands at 50 k-points): 29 s on 4 vCPUs (AMD EPYC).", "r²SCAN single point with band energies, 2 runs (10 atoms, 256 k-points): 14 s (bands at 115 k-points) and 33 s (bands at 320 k-points) on 16 vCPUs (AMD EPYC).", "BoltzTraP2, band interpolation and Boltzmann transport, 2 runs (10 atoms, 5 bands): 5 s (50 irreducible k-points) and 5 s (115 irreducible k-points) on 4 vCPUs (AMD EPYC).", "Together these used 15 vCPU-minutes."]}}